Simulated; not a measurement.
{"material": "amorphous SiO₂/largely crystalline HfO₂ with an oxide layer of 50% Pr and 50% W", "family": "dipole layers between amorphous silica and largely crystalline hafnia", "design": {"dopant": "Pr", "codopant": "W", "share": 50}, "added_cations_1e14_per_cm2": {"Pr": 3.63, "W": 3.63}, "method": "Learned potentials made this structure. NEP89 quenched the two films, and PET-MAD relaxed them, and then, with every mass set to 25 u, melted the middle of the stack at 5000 K, held it at 3200 K for 4.5 ps, cooled it to 1400 K in 9 ps and then to 100 K, and relaxed it. r²SCAN in our DFT code at 500 eV (PAW, Γ point, dipole correction) then relaxed it for up to 12 steps, towards 0.12 eV/Å. Atoms tagged 0 stayed where the potentials put them, and those tagged 2 moved as one body. The undoped stacks' and crystalline oxides' values were calculated beforehand in our DFT code, with the same PAW files. A threshold shift is the vacuum step of a blank, which is the same stack with a layer of HfO₂, less this stack's. The learned potential is poor for open 4f shells, so it melted La in place of Pr, and only the DFT relaxation tells the two apart. There Pr is trivalent, with its 4f electrons held in the core, so their levels are left out of the gap.", "check_against_measurements": "This method missed its check: for six elements, differences between mean shifts were 0.32 V off, where 0.25 was allowed and predicting no change gives 0.44. That supports a large change's direction, and not its size. The other quantities are unchecked. No measured shift was compared for Pr. No measured shift was compared for W.", "limits": "There is no silicon channel, gate metal or fixed charge, and the layer was put at the interface by hand. The potentials have no explicit long-range electrostatics. PET-MAD's energies favour large dipoles more than r²SCAN's do, so it probably exaggerates differences between layers. The slab's free faces can set its gap. The melt's height is fixed by an assumed volume for each oxide, which the added thickness mostly repeats.", "note": "This is one small glass. Its step scatters from glass to glass by 0.6 to 1.2 V, depending on the layer, so only the mean of many is a prediction. A state's shares are as our DFT code divides it among the atoms, and another division would give other shares.", "caution": "Some of these results are doubtful; see the notes after them.", "zero_of_the_shifts": "The blank only adds HfO₂ to HfO₂, which should shift nothing, yet its vacuum step lies 0.26 ± 0.05 V from that of the stack with no layer, for an unknown cause. So the zero of these shifts is unsure by about that much, and those from the blank were mostly more negative than the measured ones.", "threshold_shift_of_all_cells_V": {"mean": -0.408, "standard_error": 0.081, "cells": 127, "mean_from_the_stack_with_no_layer": -0.145}, "r2SCAN": {"vacuum_step_hafnia_less_silica_eV": -1.526, "slab_gap_eV": 3.469, "highest_filled_state_shares": {"O": 0.95, "Si": 0.03, "Hf": 0.0, "Pr": 0.01, "W": 0.0}, "lowest_empty_state_shares": {"O": 0.38, "Si": 0.0, "Hf": 0.04, "Pr": 0.03, "W": 0.55}, "threshold_shift_V": -0.336, "largest_force_left_eV_per_angstrom": 0.09, "dopants": {"Pr": {"effective_coordination_number": 5.4, "oxygen_bond_angstrom": 2.414, "share_of_its_oxygens_on_Si": 0.17, "share_of_its_oxygens_on_Hf": 0.54}, "W": {"effective_coordination_number": 4.47, "oxygen_bond_angstrom": 1.838, "share_of_its_oxygens_on_Si": 0.11, "share_of_its_oxygens_on_Hf": 0.39}}, "Si_O_Si_bridges": 46, "oxygens_on_one_Si": 4, "O_O_bonds": 0}, "structure_from_the_learned_potentials": {"cell_angstrom": [10.5, 10.5, 30.0], "elements": "O O O O Si O Si O O O O O Si O O Si Si Si O Si Si O O O Si O Si O O Si O O O Si O O O O O Si Si O O Si O O O O O Si Si O O O O O O Si Si O Si O O O Si Si O O Si O O Si O Hf Hf O O O O O O O O O O O O Hf O O Hf Hf O O O Hf Hf O O Hf O Hf Hf O Hf Hf Hf Hf O O Hf O Hf O O O O O O O O O O Hf O O O O Hf Hf Hf Hf O O O O Hf O Hf O O Hf O O O O O O O O O O O Pr O O O W W O W Pr O O Pr O W Pr O O", "tags": "01001111001000010100011011110001001000001110110010001011111100011010110121211222221112211222122211121112112111222212111121112122211212222221211111111111111111111111111111", "positions_angstrom": [[7.958, 3.794, 7.604], [6.166, 8.568, 9.96], [5.118, 6.359, 5.304], [9.864, 5.05, 6.053], [2.917, 9.583, 9.561], [1.04, 2.864, 9.899], [3.883, 5.044, 10.347], [6.169, 10.208, 12.167], [9.252, 0.925, 7.755], [0.346, 1.408, 5.622], [4.71, 4.207, 11.476], [6.62, 9.999, 7.618], [1.799, 3.466, 8.566], [5.679, 4.941, 7.393], [5.818, 0.955, 5.445], [10.13, 7.585, 12.144], [1.825, 1.175, 6.3], [6.318, 7.01, 10.316], [1.164, 7.209, 6.511], [4.845, 2.131, 5.996], [5.746, 4.946, 5.76], [6.498, 3.721, 9.687], [6.485, 2.246, 11.799], [1.703, 10.051, 6.305], [1.65, 1.671, 10.818], [5.032, 6.143, 9.887], [7.42, 6.212, 12.914], [7.679, 6.563, 9.568], [5.318, 7.782, 7.634], [0.31, 5.913, 7.085], [3.46, 8.271, 5.959], [2.892, 2.235, 11.726], [8.858, 8.914, 8.784], [5.643, 9.071, 8.567], [2.846, 8.604, 10.851], [2.117, 8.838, 8.384], [7.311, 4.863, 5.295], [4.976, 3.59, 5.244], [1.847, 2.175, 7.588], [2.095, 8.552, 6.786], [9.054, 7.381, 9.256], [9.977, 9.172, 12.435], [7.51, 0.568, 9.902], [9.296, 1.217, 6.126], [9.015, 6.682, 12.953], [3.244, 4.049, 9.199], [4.357, 10.012, 8.885], [9.771, 6.56, 8.11], [6.567, 7.174, 11.911], [6.4, 3.652, 8.077], [5.002, 7.804, 6.034], [8.697, 2.614, 5.55], [9.979, 7.326, 10.569], [8.28, 0.032, 5.576], [10.024, 0.152, 10.151], [8.571, 0.801, 12.266], [2.696, 5.933, 10.978], [8.818, 0.029, 9.059], [7.125, 0.787, 11.51], [1.139, 7.225, 12.572], [6.719, 10.214, 5.981], [3.318, 1.574, 5.722], [5.481, 2.404, 7.506], [0.73, 1.099, 12.07], [9.933, 0.142, 11.774], [8.514, 4.124, 6.107], [2.237, 0.492, 9.916], [6.064, 8.851, 5.356], [6.257, 3.74, 11.305], [6.758, 6.622, 14.32], [1.253, 4.799, 7.817], [2.623, 7.307, 11.863], [6.331, 2.367, 22.933], [3.714, 9.603, 20.654], [7.796, 2.364, 24.325], [10.445, 0.761, 21.115], [6.731, 2.508, 20.07], [1.078, 5.867, 22.936], [1.079, 9.371, 22.932], [1.081, 2.37, 22.942], [9.054, 9.38, 22.735], [3.842, 7.621, 24.692], [7.761, 5.657, 20.25], [2.796, 1.013, 20.312], [9.283, 2.806, 13.861], [6.648, 4.112, 24.755], [3.806, 9.381, 22.736], [1.042, 2.162, 19.974], [8.401, 10.138, 19.962], [3.841, 4.119, 24.702], [5.218, 7.615, 23.226], [7.801, 5.864, 24.324], [3.82, 8.78, 18.766], [1.404, 7.62, 24.744], [9.057, 2.368, 22.743], [5.212, 0.617, 23.225], [3.146, 5.3, 20.866], [0.405, 8.245, 18.334], [1.984, 6.159, 17.219], [10.462, 0.62, 23.227], [5.204, 0.509, 21.089], [9.552, 3.575, 17.657], [10.458, 9.45, 19.952], [6.654, 7.615, 24.751], [2.776, 4.364, 17.881], [2.242, 7.457, 18.771], [7.801, 9.369, 24.321], [4.499, 2.258, 20.235], [5.023, 4.201, 21.054], [2.696, 3.511, 20.148], [2.551, 5.867, 24.321], [6.328, 9.366, 22.936], [2.549, 2.368, 24.33], [9.088, 4.119, 24.699], [1.094, 3.282, 18.248], [1.397, 0.617, 24.754], [10.111, 1.922, 16.392], [6.205, 6.318, 18.185], [0.698, 0.466, 18.634], [0.076, 3.984, 21.112], [9.088, 0.616, 24.7], [9.799, 7.708, 20.889], [1.539, 3.396, 13.696], [9.826, 5.724, 20.399], [6.645, 0.617, 24.75], [7.527, 3.712, 17.674], [3.839, 0.62, 24.698], [1.4, 4.121, 24.756], [10.466, 7.62, 23.223], [8.346, 1.489, 20.68], [1.045, 0.18, 16.621], [10.465, 4.116, 23.23], [5.024, 7.914, 21.088], [9.055, 5.87, 22.739], [9.093, 7.621, 24.692], [3.808, 5.865, 22.739], [2.55, 9.372, 24.32], [3.806, 2.372, 22.744], [5.213, 4.113, 23.23], [2.936, 9.948, 16.712], [6.33, 5.863, 22.94], [6.503, 4.461, 19.244], [1.449, 6.175, 20.182], [6.247, 9.292, 18.155], [5.419, 0.18, 15.818], [1.87, 8.831, 20.449], [4.346, 2.492, 14.096], [3.724, 7.435, 12.994], [7.22, 4.737, 12.212], [8.053, 7.073, 16.504], [4.747, 3.574, 18.516], [10.302, 4.462, 15.838], [5.619, 5.023, 15.963], [5.14, 8.977, 13.682], [4.68, 0.991, 18.305], [9.793, 5.408, 18.428], [5.144, 7.987, 16.121], [6.31, 6.616, 16.349], [0.165, 2.952, 14.835], [1.503, 1.373, 14.936], [4.768, 9.963, 17.348], [5.389, 2.712, 16.287], [3.73, 5.958, 19.158], [3.242, 3.341, 16.366], [10.352, 7.055, 16.313], [0.119, 9.252, 15.814], [2.854, 1.815, 13.54], [7.019, 8.042, 19.978], [9.407, 2.41, 19.352], [3.257, 0.1, 13.474]]}, "structure_after_r2SCAN": {"cell_angstrom": [10.5, 10.5, 30.0], "elements": "O O O O Si O Si O O O O O Si O O Si Si Si O Si Si O O O Si O Si O O Si O O O Si O O O O O Si Si O O Si O O O O O Si Si O O O O O O Si Si O Si O O O Si Si O O Si O O Si O Hf Hf O O O O O O O O O O O O Hf O O Hf Hf O O O Hf Hf O O Hf O Hf Hf O Hf Hf Hf Hf O O Hf O Hf O O O O O O O O O O Hf O O O O Hf Hf Hf Hf O O O O Hf O Hf O O Hf O O O O O O O O O O O Pr O O O W W O W Pr O O Pr O W Pr O O", "tags": "01001111001000010100011011110001001000001110110010001011111100011010110121211222221112211222122211121112112111222212111121112122211212222221211111111111111111111111111111", "positions_angstrom": [[7.958, 3.794, 7.604], [6.159, 8.558, 9.963], [5.118, 6.359, 5.304], [9.864, 5.05, 6.053], [2.928, 9.567, 9.56], [1.147, 2.862, 9.961], [3.903, 5.034, 10.334], [6.406, 10.102, 12.275], [9.252, 0.925, 7.755], [0.346, 1.408, 5.622], [4.732, 4.189, 11.461], [6.62, 9.999, 7.618], [1.799, 3.466, 8.566], [5.679, 4.941, 7.393], [5.818, 0.955, 5.445], [10.186, 7.606, 12.112], [1.825, 1.175, 6.3], [6.333, 7.0, 10.297], [1.164, 7.209, 6.511], [4.845, 2.131, 5.996], [5.746, 4.946, 5.76], [6.515, 3.708, 9.679], [6.46, 2.172, 11.753], [1.703, 10.051, 6.305], [1.778, 1.645, 10.849], [5.057, 6.125, 9.869], [7.504, 6.139, 12.85], [7.715, 6.57, 9.585], [5.318, 7.782, 7.634], [0.31, 5.913, 7.085], [3.46, 8.271, 5.959], [3.11, 2.06, 11.717], [8.858, 8.914, 8.784], [5.643, 9.071, 8.567], [2.878, 8.588, 10.842], [2.117, 8.838, 8.384], [7.311, 4.863, 5.295], [4.976, 3.59, 5.244], [1.847, 2.175, 7.588], [2.095, 8.552, 6.786], [9.083, 7.393, 9.26], [9.979, 9.189, 12.42], [7.545, 0.531, 9.924], [9.296, 1.217, 6.126], [9.074, 6.643, 12.84], [3.264, 4.063, 9.168], [4.357, 10.012, 8.885], [9.771, 6.56, 8.11], [6.591, 7.107, 11.898], [6.4, 3.652, 8.077], [5.002, 7.804, 6.034], [8.697, 2.614, 5.55], [10.06, 7.371, 10.532], [8.28, 0.032, 5.576], [10.071, 0.145, 10.135], [8.681, 0.918, 12.234], [2.722, 5.923, 10.974], [8.848, 0.024, 9.068], [7.209, 0.749, 11.544], [1.188, 7.251, 12.565], [6.719, 10.214, 5.981], [3.318, 1.574, 5.722], [5.481, 2.404, 7.506], [0.846, 1.052, 12.068], [10.004, 0.168, 11.757], [8.514, 4.124, 6.107], [2.247, 0.477, 9.875], [6.064, 8.851, 5.356], [6.267, 3.682, 11.289], [6.88, 6.556, 14.274], [1.253, 4.799, 7.817], [2.681, 7.3, 11.865], [6.866, 2.097, 22.983], [4.25, 9.337, 20.703], [8.33, 2.094, 24.376], [10.971, 0.498, 21.167], [7.253, 2.264, 20.105], [1.613, 5.597, 22.986], [1.613, 9.101, 22.983], [1.616, 2.1, 22.993], [9.588, 9.11, 22.786], [4.377, 7.351, 24.742], [8.271, 5.419, 20.267], [3.337, 0.742, 20.33], [9.787, 2.646, 13.898], [7.183, 3.842, 24.805], [4.34, 9.111, 22.787], [1.569, 1.876, 20.008], [8.927, 9.853, 20.021], [4.375, 3.849, 24.753], [5.753, 7.345, 23.277], [8.335, 5.594, 24.375], [4.336, 8.554, 18.807], [1.938, 7.35, 24.795], [9.591, 2.098, 22.794], [5.747, 0.347, 23.275], [3.66, 5.022, 20.926], [0.886, 7.932, 18.444], [2.487, 5.908, 17.288], [10.997, 0.35, 23.278], [5.734, 0.253, 21.14], [10.038, 3.303, 17.724], [10.985, 9.179, 20.021], [7.188, 7.345, 24.801], [3.252, 4.109, 17.951], [2.768, 7.199, 18.835], [8.335, 9.098, 24.372], [5.032, 1.987, 20.24], [5.542, 3.932, 21.09], [3.219, 3.238, 20.179], [3.085, 5.597, 24.372], [6.862, 9.096, 22.987], [3.084, 2.098, 24.38], [9.623, 3.849, 24.749], [1.582, 3.022, 18.31], [1.931, 0.347, 24.804], [10.605, 1.7, 16.43], [6.73, 6.106, 18.19], [1.213, 0.187, 18.677], [0.592, 3.723, 21.164], [9.622, 0.346, 24.75], [10.331, 7.432, 20.966], [2.015, 3.256, 13.774], [10.345, 5.464, 20.453], [7.18, 0.347, 24.801], [8.021, 3.428, 17.722], [4.373, 0.35, 24.749], [1.934, 3.851, 24.807], [11.0, 7.35, 23.273], [8.849, 1.214, 20.727], [1.544, -0.042, 16.644], [10.999, 3.846, 23.281], [5.574, 7.657, 21.132], [9.59, 5.6, 22.789], [9.627, 7.351, 24.742], [4.342, 5.595, 22.789], [3.084, 9.102, 24.37], [4.34, 2.102, 22.795], [5.747, 3.843, 23.28], [3.44, 9.767, 16.765], [6.864, 5.593, 22.99], [7.005, 4.219, 19.26], [1.967, 5.89, 20.224], [6.775, 9.048, 18.168], [5.899, -0.057, 15.825], [2.404, 8.562, 20.511], [4.761, 2.262, 14.115], [3.796, 7.384, 12.98], [7.266, 4.655, 12.193], [8.51, 6.727, 16.327], [5.247, 3.35, 18.525], [10.779, 4.258, 15.921], [6.155, 4.756, 15.983], [5.406, 8.72, 13.73], [5.234, 0.76, 18.314], [10.287, 5.154, 18.475], [5.542, 7.776, 16.205], [6.748, 6.386, 16.339], [0.654, 2.771, 14.89], [1.954, 1.168, 14.928], [5.288, 9.702, 17.36], [5.804, 2.432, 16.341], [4.253, 5.721, 19.24], [3.652, 3.083, 16.428], [10.846, 6.759, 16.466], [0.669, 8.974, 15.925], [3.261, 1.623, 13.526], [7.544, 7.773, 19.978], [9.915, 2.134, 19.409], [3.627, -0.089, 13.418]]}, "notes_on_the_results": {"known_limit": "Where our DFT code holds a lanthanide's 4f shell in the core, it uses pslibrary's PAW files with an added f projector. That projector was set by agreement with VASP, so a repeat in VASP isn't wholly independent. "}, "run_times": ["melt and quench of 2 cells with the learned potential PET-MAD, 64 runs (170 atoms): 2,576 to 5,684 s each on 4 vCPUs (AMD EPYC, Intel Xeon).", "r²SCAN relaxation in our DFT code, 128 runs (170 atoms): 158 to 1,750 s each on 16 vCPUs (AMD EPYC, Intel Xeon).", "HSE06 single point in our DFT code, 4 runs (170 atoms): 580 to 999 s each on 16 vCPUs (AMD EPYC, Intel Xeon)."]}